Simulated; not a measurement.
{"subject": "Diffusion of B along the coincidence interface of Mo(110) with N-terminated wurtzite AlN(000-1)", "series": ["Solutes and the host's own atoms diffusing along the coincidence interface of Mo(110) with N-terminated wurtzite AlN(000-1), in which the moving element changes", "Diffusion of B along interfaces of Mo (bcc), in which the liner or cap changes"], "method": "Plane-wave PAW r²SCAN, at a cutoff of 510 eV, with no spin–orbit coupling, zero-point energy, tunnelling or entropy. The periodic cell has 152 sites and one defect, 8.2 Å from its images. Its size is fixed, as are the atoms at its second interface, 13.3 Å away through the Mo and 10.5 Å on the other side. The perfect crystal's cell has 128 sites, and meshes that are about as dense. A learned potential proposed the defect's forms and the hops between them, some of several atoms at once, from 4.5 Å into the Mo, where heights are negative, to 1.0 Å beyond the interface. The guest wasn't tried on the sites of the AlN or inside that, where it may lie lower. An optimiser of ours then relaxed on r²SCAN's forces the forms that might be lowest, and the forms and saddles of the lowest routes, aiming at 0.03 eV/Å, on 5 k-points and with a Gaussian smearing of 0.25 eV. Those runs had no spin. Hops in which atoms pass from site to site in a ring round the cell were left out. Each relaxed hop was traced from end to end, in steps that move no atom by more than about 1 Å, so a short one may have no points but its ends and its top. No frequencies were calculated. Each energy is a single point on 30 k-points, with a search for lower electronic states, extrapolated from a smearing of 0.15 eV. There the program solves a few k-points and interpolates to the rest, and the search's trials take a coarser mesh. The other methods are such single points on r²SCAN's deciding structures, on 30 k-points, scaled to their own volume of Mo: PBEsol (480 eV, lengths × 0.9932) and RPBE (480 eV, lengths × 1.008). Lengths, charges and moments are r²SCAN's. A route is a chain of hops that carries B on without end, at least partly along the named direction, and its migration barrier is its highest point over that defect's lowest form. Each activation energy counts from the lowest state in its own cell, so where the interface binds the mover it can have a higher one than the crystal and still carry more. An activation energy adds the cost of forming that defect from the lowest state of B in the same cell, with the host's atoms taken from or given to the perfect crystal. B was made to travel only as an interstitial.", "known_errors": "In random cases without a gap, a second search, twice as hard and on another potential, changed the easiest direction's value by 0.03 eV on average (2% of the mean value), and by over 0.1 eV in 4 of 32, and the other direction's by 0.02 eV on average (1% of the mean value), and by over 0.1 eV in 3 of 32. In tests, mostly of metals' grain boundaries, a new search in a cell of about twice the area changed the easiest direction's value by 0.15 eV on average (8% of the mean value), and by over 0.1 eV in 7 of 12, and the other direction's by 0.13 eV on average (6% of the mean value), and by over 0.1 eV in 3 of 11. One ordered boundary or interface at 0 K isn't a real one, which is more disordered and has many routes.", "lab_check": "This sort missed its lab check, of activation energies along wires' interfaces. Differences between liners or caps were off by 0.39 eV, or 128% of their measured size. Real liners and caps are often amorphous, and ours are crystals.", "clean_interface": {"method": "r²SCAN", "surface_cells_of_wire_and_partner": [6, 5], "angle_between_their_shortest_lattice_vectors_deg": 19.5, "wire_strain_percent": 0, "partner_principal_strains_percent": [1.4, -0.6], "wire_thickness_A": 13.3, "partner_thickness_A": 10.4, "wire_atoms_in_a_full_layer": 12, "wire_atoms_added_at_the_interface": 0, "wires_outer_layers": [{"atoms": 12, "spacing_from_the_partners_first_layer_A": 2.01}], "pairs_across_the_interface": {"Mo-Al": {"shortest_A": 2.73, "within_3.3_A": {"pairs_per_nm2": 21.4, "mean_A": 2.97}}, "Mo-N": {"shortest_A": 2.14, "within_2.7_A": {"pairs_per_nm2": 21.4, "mean_A": 2.39}}}, "work_of_separation_J_m2": 4.03, "work_of_parting_one_layer_within_the_wire_J_m2": 5.54, "found_by": "learned potentials' searches over translations and the number of the wire's atoms, with the lowest forms relaxed in r²SCAN. The orientation and termination were chosen, and the interface was kept sharp."}, "in_the_perfect_crystal": [{"defect": "B on a site", "searched": {"PET-MAD": {"starts": 5, "forms": 1}, "r²SCAN": {"forms": 1}}, "forms": [{"form": "A", "B": {"neighbours_A": {"Mo": [2.45, 2.46, 2.46, 2.47, 2.63]}, "next_atom_beyond_those_A": 3.0, "Voronoi_volume_A3": 14.9, "from_the_nearest_Mo_site_A": 0.48, "Bader_charge_e": -0.77}, "over_the_lowest_form_eV": {"r²SCAN": 0.0}}], "lowest_form_over_the_lowest_state_of_B_here_eV": {"r²SCAN": 0.35, "PBEsol": 0.19, "RPBE": 0.39}}, {"defect": "B as an interstitial", "searched": {"PET-MAD": {"starts": 18, "forms": 2, "paths": 10}, "r²SCAN": {"forms": 1, "paths": 1}}, "forms": [{"form": "A", "B": {"neighbours_A": {"Mo": [1.98, 1.98, 2.2, 2.2, 2.21, 2.21]}, "next_atom_beyond_those_A": 3.53, "Voronoi_volume_A3": 9.6, "Bader_charge_e": -1.09}, "over_the_lowest_form_eV": {"r²SCAN": 0.0}}], "lowest_form_over_the_lowest_state_of_B_here_eV": {"r²SCAN": 0.0, "PBEsol": 0.0, "RPBE": 0.0}, "main_hops": [{"hop": 1, "between_forms": ["A", "A"], "atoms_that_move_A": [["B", 1.58]], "B_at_the_top": {"neighbours_A": {"Mo": [2.04, 2.04, 2.04, 2.04]}, "next_atom_beyond_those_A": 2.77, "Voronoi_volume_A3": 10.5, "Bader_charge_e": -0.88}, "top_over_its_two_ends_eV": {"r²SCAN": [1.28, 1.28]}, "top_over_the_lowest_form_eV": {"r²SCAN": 1.28}}], "lowest_route_in_any_direction": {"hops_in_a_repeat": 2, "repeat_A": 3.15, "highest_hop": 1, "migration_barrier_eV": {"r²SCAN": 1.28, "PBEsol": 1.24, "RPBE": 1.2}}}], "at_the_interface": [{"defect": "B on a site", "searched": {"PET-MAD": {"starts": 28, "forms": 13}, "r²SCAN": {"forms": 4}}, "forms": [{"form": "A", "B": {"height_A": -1.67, "neighbours_A": {"Mo": [2.15, 2.24, 2.25, 2.27, 2.31]}, "next_atom_beyond_those_A": 3.1, "Voronoi_volume_A3": 13.5, "from_the_nearest_Mo_site_A": 1.03, "Bader_charge_e": -0.86}, "over_the_lowest_form_eV": {"r²SCAN": 0.0}}, {"form": "B", "B": {"height_A": -1.56, "neighbours_A": {"Mo": [2.17, 2.19, 2.22, 2.27, 2.35, 2.39]}, "next_atom_beyond_those_A": 3.0, "Voronoi_volume_A3": 11.9, "from_the_nearest_Mo_site_A": 0.91, "Bader_charge_e": -0.89}, "host_atoms_well_off_their_sites": 1, "over_the_lowest_form_eV": {"r²SCAN": 0.02}}], "lowest_form_over_the_lowest_state_of_B_here_eV": {"r²SCAN": 0.0, "PBEsol": 0.0, "RPBE": 0.0}}, {"defect": "B as an interstitial", "searched": {"PET-MAD": {"starts": 198, "forms": 66, "paths": 1099}, "r²SCAN": {"forms": 21, "paths": 17, "further_tops_looked_at": 69}}, "forms": [{"form": "A", "B": {"height_A": 0.07, "neighbours_A": {"N": [1.44]}, "next_atom_beyond_those_A": 2.16, "Voronoi_volume_A3": 10.4, "Bader_charge_e": 0.14}, "over_the_lowest_form_eV": {"r²SCAN": 0.0}}, {"form": "B", "B": {"height_A": -1.85, "neighbours_A": {"Mo": [2.09, 2.11, 2.15, 2.18, 2.19, 2.23]}, "next_atom_beyond_those_A": 3.33, "Voronoi_volume_A3": 10.3, "Bader_charge_e": -1.08}, "atoms_between_sites": ["B", "Mo"], "host_atoms_well_off_their_sites": 1, "over_the_lowest_form_eV": {"r²SCAN": 0.01}}, {"form": "C", "B": {"height_A": -1.91, "neighbours_A": {"Mo": [2.0, 2.08, 2.17, 2.17, 2.2, 2.25]}, "next_atom_beyond_those_A": 3.3, "Voronoi_volume_A3": 10.1, "Bader_charge_e": -1.03}, "over_the_lowest_form_eV": {"r²SCAN": 0.18}}, {"form": "D", "B": {"height_A": -1.94, "neighbours_A": {"Mo": [1.99, 2.05, 2.15, 2.18, 2.18, 2.25]}, "next_atom_beyond_those_A": 3.47, "Voronoi_volume_A3": 9.9, "Bader_charge_e": -1.03}, "over_the_lowest_form_eV": {"r²SCAN": 0.63}}, {"form": "E", "B": {"height_A": -1.07, "neighbours_A": {"Mo": [2.01, 2.05, 2.12, 2.14, 2.15]}, "next_atom_beyond_those_A": 2.6, "Voronoi_volume_A3": 10.0, "Bader_charge_e": -0.91}, "over_the_lowest_form_eV": {"r²SCAN": 0.75}}, {"form": "F", "B": {"height_A": -1.89, "neighbours_A": {"Mo": [2.04, 2.09, 2.14, 2.22, 2.23, 2.25]}, "next_atom_beyond_those_A": 3.02, "Voronoi_volume_A3": 10.4, "Bader_charge_e": -1.04}, "atoms_between_sites": ["B", "Mo"], "host_atoms_well_off_their_sites": 1, "over_the_lowest_form_eV": {"r²SCAN": 0.97}}, {"form": "G", "B": {"height_A": -1.91, "neighbours_A": {"Mo": [2.03, 2.07, 2.15, 2.19, 2.22, 2.26]}, "next_atom_beyond_those_A": 3.0, "Voronoi_volume_A3": 10.1, "Bader_charge_e": -1.06}, "atoms_between_sites": ["B", "Mo"], "host_atoms_well_off_their_sites": 1, "over_the_lowest_form_eV": {"r²SCAN": 0.99}}, {"form": "H", "B": {"height_A": -0.17, "neighbours_A": {"N": [1.54]}, "next_atom_beyond_those_A": 2.1, "Voronoi_volume_A3": 9.5, "Bader_charge_e": -0.06}, "atoms_between_sites": ["B", "Mo"], "over_the_lowest_form_eV": {"r²SCAN": 1.03}}, {"form": "I", "B": {"height_A": -1.99, "neighbours_A": {"Mo": [1.96, 2.02, 2.15, 2.2, 2.2, 2.22]}, "next_atom_beyond_those_A": 3.47, "Voronoi_volume_A3": 9.6, "Bader_charge_e": -1.02}, "over_the_lowest_form_eV": {"r²SCAN": 1.13}}, {"form": "J", "B": {"height_A": -0.99, "neighbours_A": {"Mo": [2.06, 2.07, 2.21, 2.22, 2.22], "N": [2.48]}, "next_atom_beyond_those_A": 2.88, "Voronoi_volume_A3": 10.9, "Bader_charge_e": -0.83}, "atoms_between_sites": ["B", "Mo"], "host_atoms_well_off_their_sites": 1, "over_the_lowest_form_eV": {"r²SCAN": 1.22}}, {"form": "K", "B": {"height_A": -0.99, "neighbours_A": {"Mo": [2.06, 2.07, 2.21, 2.22, 2.22], "N": [2.48]}, "next_atom_beyond_those_A": 2.88, "Voronoi_volume_A3": 10.9, "Bader_charge_e": -0.83}, "atoms_between_sites": ["B", "Mo"], "host_atoms_well_off_their_sites": 1, "over_the_lowest_form_eV": {"r²SCAN": 1.22}}], "lowest_form_over_the_lowest_state_of_B_here_eV": {"r²SCAN": 0.39, "PBEsol": 0.48, "RPBE": 0.42}, "main_hops": [{"hop": 1, "between_forms": ["E", "H"], "atoms_that_move_A": [["B", 1.04]], "B_at_the_top": {"height_A": -0.59, "neighbours_A": {"N": [1.89], "Mo": [2.05, 2.07, 2.14, 2.25], "Al": [2.35]}, "next_atom_beyond_those_A": 2.58, "Voronoi_volume_A3": 9.5, "Bader_charge_e": -0.6}, "top_over_its_two_ends_eV": {"r²SCAN": [0.45, 0.17]}, "top_over_the_lowest_form_eV": {"r²SCAN": 1.2}}, {"hop": 2, "between_forms": ["E", "I"], "atoms_that_move_A": [["B", 1.43]], "B_at_the_top": {"height_A": -1.53, "neighbours_A": {"Mo": [2.07, 2.07, 2.1, 2.11]}, "next_atom_beyond_those_A": 2.44, "Voronoi_volume_A3": 10.8, "Bader_charge_e": -0.86}, "top_over_its_two_ends_eV": {"r²SCAN": [0.75, 0.36]}, "top_over_the_lowest_form_eV": {"r²SCAN": 1.5}}, {"hop": 3, "between_forms": ["D", "J"], "atoms_that_move_A": [["B", 1.98], ["Mo", 1.07]], "B_at_the_top": {"height_A": -1.82, "neighbours_A": {"Mo": [2.01, 2.06, 2.29, 2.33, 2.47]}, "next_atom_beyond_those_A": 2.78, "Voronoi_volume_A3": 11.5, "Bader_charge_e": -0.85}, "top_over_its_two_ends_eV": {"r²SCAN": [0.92, 0.33]}, "top_over_the_lowest_form_eV": {"r²SCAN": 1.55}}, {"hop": 4, "between_forms": ["F", "C"], "atoms_that_move_A": [["B", 1.44], ["Mo", 1.04], ["Mo", 0.84]], "B_at_the_top": {"height_A": -1.86, "neighbours_A": {"Mo": [2.08, 2.11, 2.12, 2.16, 2.4, 2.49]}, "next_atom_beyond_those_A": 2.83, "Voronoi_volume_A3": 10.6, "Bader_charge_e": -0.96}, "top_over_its_two_ends_eV": {"r²SCAN": [0.59, 1.38]}, "top_over_the_lowest_form_eV": {"r²SCAN": 1.56}}, {"hop": 5, "between_forms": ["J", "I"], "atoms_that_move_A": [["B", 1.92], ["Mo", 1.01]], "B_at_the_top": {"height_A": -1.86, "neighbours_A": {"Mo": [2.01, 2.11, 2.19, 2.26, 2.28, 2.6]}, "next_atom_beyond_those_A": 3.06, "Voronoi_volume_A3": 11.4, "Bader_charge_e": -0.89}, "top_over_its_two_ends_eV": {"r²SCAN": [0.45, 0.54]}, "top_over_the_lowest_form_eV": {"r²SCAN": 1.67}}, {"hop": 6, "between_forms": ["G", "F"], "atoms_that_move_A": [["B", 2.02]], "B_at_the_top": {"height_A": -1.94, "neighbours_A": {"Mo": [2.02, 2.04, 2.19, 2.26, 2.41]}, "next_atom_beyond_those_A": 2.77, "Voronoi_volume_A3": 11.2, "Bader_charge_e": -0.88}, "top_over_its_two_ends_eV": {"r²SCAN": [0.72, 0.73]}, "top_over_the_lowest_form_eV": {"r²SCAN": 1.7}}, {"hop": 7, "between_forms": ["G", "K"], "atoms_that_move_A": [["B", 2.52], ["Mo", 1.09], ["Mo", 0.8]], "B_at_the_top": {"height_A": -1.43, "neighbours_A": {"Mo": [2.08, 2.09, 2.19, 2.2, 2.21]}, "next_atom_beyond_those_A": 2.82, "Voronoi_volume_A3": 11.3, "Bader_charge_e": -0.87}, "top_over_its_two_ends_eV": {"r²SCAN": [0.74, 0.5]}, "top_over_the_lowest_form_eV": {"r²SCAN": 1.72}}], "lowest_route_along_[-111]": {"hops_in_a_repeat": 8, "repeat_A": {"[-111]": 5.46, "[1-12]": 0.0}, "highest_hop": 5, "migration_barrier_eV": {"r²SCAN": 1.67, "PBEsol": 1.6, "RPBE": 1.63}}, "lowest_route_along_[1-12]": {"hops_in_a_repeat": 9, "repeat_A": {"[-111]": 2.73, "[1-12]": 7.72}, "highest_hop": 7, "migration_barrier_eV": {"r²SCAN": 1.72, "PBEsol": 1.61, "RPBE": 1.64}}}], "result": {"in the perfect crystal": {"carried_in_r²SCAN_by": "B as an interstitial", "activation_energy_eV": {"r²SCAN": 1.28, "PBEsol": 1.24, "RPBE": 1.2}}, "along [-111]": {"carried_in_r²SCAN_by": "B as an interstitial", "activation_energy_eV": {"r²SCAN": 2.06, "PBEsol": 2.08, "RPBE": 2.05}}, "along [1-12]": {"carried_in_r²SCAN_by": "B as an interstitial", "activation_energy_eV": {"r²SCAN": 2.11, "PBEsol": 2.09, "RPBE": 2.07}}, "segregation_energy_eV_negative_if_bound": {"r²SCAN": -1.82, "PBEsol": -1.69, "RPBE": -1.71}, "easiest_top_over_the_lowest_state_in_the_perfect_crystal_eV": {"r²SCAN": 0.24, "PBEsol": 0.39, "RPBE": 0.35}, "easiest_direction_less_the_perfect_crystal_eV": {"r²SCAN": 0.78, "PBEsol": 0.84, "RPBE": 0.85}, "agreement": "The methods agree on the sign. In r²SCAN, PBEsol and RPBE the activation energy is higher along the interface. They span 0.07 eV, or 8% of the largest.", "with_the_segregation_energy_counted": {"about": "That difference plus the segregation energy is the change in the activation energy of the flux of B, while it's dilute and in equilibrium with the perfect crystal. A strongly bound one soon fills its sites, and then gains less.", "easiest_direction_less_the_perfect_crystal_eV": {"r²SCAN": -1.04, "PBEsol": -0.85, "RPBE": -0.85}, "agreement": "The methods agree on the sign. In r²SCAN, PBEsol and RPBE that flux has a lower activation energy along the interface. They span 0.19 eV, or 18% of the largest."}, "log10_rates": {"about": "The common logarithm of (kT/h) exp(−E/kT), per second, with that activation energy as E. The prefactor is assumed, and entropies and correlation are left out, so it may be off by a few powers of ten.", "at_100_C": {"easiest direction": {"r²SCAN": -14.9, "PBEsol": -15.2, "RPBE": -14.8, "spread": 0.4}, "perfect crystal": {"r²SCAN": -4.4, "PBEsol": -3.9, "RPBE": -3.3, "spread": 1.1}}, "at_400_C": {"easiest direction": {"r²SCAN": -2.3, "PBEsol": -2.4, "RPBE": -2.2, "spread": 0.2}, "perfect crystal": {"r²SCAN": 3.6, "PBEsol": 3.9, "RPBE": 4.2, "spread": 0.6}}}}, "structures": {"of": "B as an interstitial, at the interface, relaxed in r²SCAN", "cell_A": [[-2.7286, 7.7175, 0.0], [-10.9142, 0.0, 0.0], [-1.0442, -0.6612, 23.7837]], "interface_at_z_A": 11.89, "symbols": "Mo Mo Mo Mo Mo Mo N N N N N Al Al Al Al Al Mo Mo Mo Mo Mo Mo N N N N N Al Al Al Al Al Mo Mo Mo Mo Mo Mo Mo Mo Mo Mo Mo Mo Mo Mo Mo Mo Mo Mo Mo Mo Mo Mo Mo Mo Mo Mo Mo Mo Mo Mo N N N N N Al Al Al Al Al N N N N N Al Al Al Al Al N N N N N Al Al Al Al Al Mo Mo Mo Mo Mo Mo Mo Mo Mo Mo Mo Mo Mo Mo Mo Mo Mo Mo Mo Mo Mo Mo Mo Mo Mo Mo Mo Mo Mo Mo N N N N N Al Al Al Al Al N N N N N Al Al Al Al Al N N N N N Al Al Al Al Al B", "lowest_form_A": [[-7.07, 6.2, 23.65], [-5.21, 1.09, 23.52], [-6.07, 3.68, 23.65], [-4.33, 6.13, 23.61], [-2.48, 1.01, 23.63], [-3.35, 3.6, 23.63], [-8.13, 5.99, 20.38], [-5.42, 1.34, 20.42], [-5.43, 4.42, 20.34], [-2.67, -0.19, 20.37], [-2.71, 2.91, 20.39], [-6.33, -0.21, 21.06], [-6.36, 2.88, 21.02], [-6.3, 5.96, 21.0], [-3.6, 1.35, 21.03], [-3.64, 4.48, 21.0], [-1.61, 6.2, 23.65], [0.25, 1.09, 23.52], [-0.61, 3.68, 23.65], [1.13, 6.13, 23.61], [2.97, 1.01, 23.63], [2.11, 3.6, 23.63], [-2.67, 5.99, 20.38], [0.04, 1.34, 20.42], [0.03, 4.42, 20.34], [2.79, -0.19, 20.37], [2.75, 2.91, 20.39], [-0.88, -0.21, 21.06], [-0.9, 2.88, 21.02], [-0.84, 5.96, 21.0], [1.86, 1.35, 21.03], [1.82, 4.48, 21.0], [-6.89, 5.57, 2.02], [-5.06, 0.44, 2.01], [-5.95, 2.99, 1.99], [-4.14, 5.58, 2.02], [-2.34, 0.43, 1.98], [-3.24, 2.99, 2.0], [-2.33, 4.28, 4.22], [-3.24, 6.86, 4.22], [-1.42, 1.72, 4.23], [-5.05, 4.28, 4.23], [-5.96, 6.86, 4.22], [-4.14, 1.71, 4.22], [-3.23, 3.0, 6.46], [-4.14, 5.58, 6.46], [-2.32, 0.44, 6.45], [-5.95, 3.0, 6.42], [-6.86, 5.57, 6.43], [-5.04, 0.43, 6.45], [-4.15, 1.72, 8.68], [-5.04, 4.3, 8.68], [-5.94, 6.89, 8.7], [-1.43, 1.71, 8.7], [-2.31, 4.27, 8.67], [-3.22, 6.83, 8.63], [-5.05, 0.41, 10.9], [-6.06, 2.99, 10.89], [-6.74, 5.61, 10.86], [-2.3, 0.47, 10.86], [-3.32, 3.01, 10.86], [-4.06, 5.5, 10.86], [-0.94, -0.18, 12.84], [-6.35, 2.91, 13.02], [-6.4, 5.96, 13.0], [-3.61, 1.34, 12.76], [-3.64, 4.42, 12.86], [-8.19, 5.99, 13.5], [-5.45, 1.37, 13.5], [-5.43, 4.44, 13.52], [-2.74, -0.22, 13.51], [-2.69, 2.9, 13.53], [-8.18, 6.0, 15.4], [-5.42, 1.34, 15.39], [-5.42, 4.45, 15.42], [-2.71, -0.18, 15.39], [-2.72, 2.89, 15.41], [-0.92, -0.21, 16.03], [-6.33, 2.9, 16.02], [-6.36, 5.98, 15.98], [-3.63, 1.35, 16.02], [-3.63, 4.45, 16.01], [-6.34, -0.18, 17.9], [-6.35, 2.88, 17.91], [-6.36, 5.99, 17.88], [-3.63, 1.35, 17.9], [-3.62, 4.44, 17.89], [-8.15, 5.99, 18.5], [-5.43, 1.35, 18.52], [-5.44, 4.44, 18.47], [-2.7, -0.2, 18.49], [-2.71, 2.9, 18.5], [-1.43, 5.57, 2.02], [0.4, 0.44, 2.0], [-0.5, 2.99, 2.0], [1.32, 5.58, 2.02], [3.11, 0.43, 1.98], [2.21, 2.99, 2.0], [3.13, 4.28, 4.22], [2.22, 6.86, 4.22], [4.04, 1.71, 4.22], [0.41, 4.28, 4.23], [-0.51, 6.86, 4.22], [1.32, 1.71, 4.21], [2.23, 3.01, 6.44], [1.32, 5.57, 6.44], [3.14, 0.43, 6.43], [-0.5, 3.0, 6.43], [-1.4, 5.57, 6.43], [0.4, 0.43, 6.44], [1.31, 1.72, 8.62], [0.41, 4.3, 8.66], [-0.48, 6.85, 8.66], [4.06, 1.71, 8.65], [3.16, 4.31, 8.61], [2.26, 6.85, 8.65], [0.3, 0.32, 10.75], [-0.54, 2.97, 10.9], [-1.25, 5.59, 10.88], [3.24, 0.41, 10.71], [2.25, 3.12, 10.73], [1.38, 5.55, 10.89], [4.52, -0.16, 12.83], [-0.89, 2.89, 13.03], [-0.92, 5.95, 13.0], [1.8, 1.38, 13.39], [1.82, 4.43, 12.88], [-2.72, 5.98, 13.49], [-0.08, 1.34, 13.61], [0.02, 4.42, 13.54], [2.74, -0.24, 13.58], [2.79, 2.97, 13.62], [-2.72, 5.99, 15.39], [-0.02, 1.33, 15.49], [0.03, 4.43, 15.44], [2.78, -0.21, 15.46], [2.78, 2.94, 15.49], [4.57, -0.19, 16.02], [-0.91, 2.89, 16.03], [-0.9, 5.98, 16.0], [1.83, 1.36, 15.99], [1.83, 4.46, 16.04], [-0.9, -0.2, 17.91], [-0.91, 2.89, 17.92], [-0.9, 5.98, 17.89], [1.82, 1.36, 17.9], [1.83, 4.46, 17.92], [-2.7, 5.98, 18.5], [0.02, 1.34, 18.5], [0.02, 4.44, 18.48], [2.76, -0.19, 18.48], [2.75, 2.9, 18.49], [1.69, 1.44, 11.96]], "top_of_the_easiest_route_A": [[-7.07, 6.2, 23.65], [-5.21, 1.09, 23.52], [-6.07, 3.68, 23.65], [-4.33, 6.13, 23.61], [-2.48, 1.01, 23.63], [-3.35, 3.6, 23.63], [-8.13, 5.99, 20.38], [-5.42, 1.34, 20.42], [-5.43, 4.42, 20.34], [-2.67, -0.19, 20.37], [-2.71, 2.91, 20.39], [-6.33, -0.21, 21.06], [-6.36, 2.88, 21.02], [-6.3, 5.96, 21.0], [-3.6, 1.35, 21.03], [-3.64, 4.48, 21.0], [-1.61, 6.2, 23.65], [0.25, 1.09, 23.52], [-0.61, 3.68, 23.65], [1.13, 6.13, 23.61], [2.97, 1.01, 23.63], [2.11, 3.6, 23.63], [-2.67, 5.99, 20.38], [0.04, 1.34, 20.42], [0.03, 4.42, 20.34], [2.79, -0.19, 20.37], [2.75, 2.91, 20.39], [-0.88, -0.21, 21.06], [-0.9, 2.88, 21.02], [-0.84, 5.96, 21.0], [1.86, 1.35, 21.03], [1.82, 4.48, 21.0], [-6.9, 5.53, 2.02], [-5.07, 0.4, 2.0], [-5.96, 2.96, 2.0], [-4.16, 5.55, 2.03], [-2.36, 0.4, 1.99], [-3.26, 2.96, 2.01], [-2.34, 4.23, 4.22], [-3.26, 6.81, 4.22], [-1.44, 1.66, 4.23], [-5.07, 4.24, 4.24], [-5.98, 6.81, 4.23], [-4.16, 1.66, 4.22], [-3.26, 2.92, 6.45], [-4.16, 5.49, 6.46], [-2.35, 0.35, 6.45], [-5.98, 2.92, 6.43], [-6.89, 5.5, 6.45], [-5.08, 0.35, 6.45], [-4.2, 1.63, 8.66], [-5.1, 4.19, 8.66], [-5.98, 6.77, 8.71], [-1.47, 1.6, 8.67], [-2.3, 4.22, 8.73], [-3.25, 6.76, 8.66], [-5.24, 0.26, 10.87], [-6.12, 2.93, 10.9], [-6.78, 5.55, 10.9], [-2.24, 0.36, 10.85], [-3.48, 2.69, 10.85], [-4.18, 5.33, 10.8], [-0.94, -0.05, 12.88], [-6.32, 2.96, 13.02], [-6.42, 6.02, 13.0], [-3.59, 1.41, 12.8], [-3.63, 4.58, 13.03], [-8.22, 6.03, 13.49], [-5.43, 1.41, 13.5], [-5.44, 4.51, 13.53], [-2.74, -0.15, 13.52], [-2.72, 2.94, 13.57], [-8.18, 6.04, 15.4], [-5.41, 1.39, 15.39], [-5.43, 4.49, 15.44], [-2.71, -0.13, 15.4], [-2.71, 2.94, 15.44], [-0.9, -0.1, 16.03], [-6.34, 2.93, 16.0], [-6.36, 6.03, 15.99], [-3.63, 1.4, 16.03], [-3.64, 4.5, 16.03], [-6.34, -0.16, 17.9], [-6.36, 2.9, 17.89], [-6.35, 6.02, 17.88], [-3.63, 1.38, 17.91], [-3.62, 4.47, 17.91], [-8.15, 6.02, 18.5], [-5.43, 1.37, 18.52], [-5.44, 4.46, 18.47], [-2.7, -0.16, 18.5], [-2.71, 2.93, 18.5], [-1.44, 5.53, 2.02], [0.38, 0.41, 2.0], [-0.51, 2.96, 1.99], [1.3, 5.55, 2.02], [3.1, 0.4, 1.98], [2.2, 2.96, 2.0], [3.12, 4.23, 4.21], [2.21, 6.81, 4.22], [4.03, 1.67, 4.22], [0.39, 4.23, 4.22], [-0.53, 6.81, 4.21], [1.3, 1.66, 4.21], [2.22, 2.91, 6.44], [1.31, 5.49, 6.41], [3.12, 0.36, 6.42], [-0.54, 2.92, 6.42], [-1.44, 5.49, 6.42], [0.38, 0.36, 6.44], [1.28, 1.6, 8.65], [0.46, 4.17, 8.56], [-0.47, 6.82, 8.57], [3.98, 1.62, 8.7], [3.12, 4.19, 8.65], [2.22, 6.76, 8.69], [0.3, 0.12, 10.83], [-0.56, 2.86, 10.73], [-1.82, 4.76, 11.69], [3.11, 0.38, 10.88], [2.06, 2.83, 10.89], [1.22, 5.34, 10.8], [4.52, -0.11, 12.86], [-0.92, 3.07, 12.98], [-0.96, 6.02, 13.22], [1.9, 1.42, 12.81], [1.81, 4.46, 12.89], [-2.8, 6.18, 13.66], [0.02, 1.49, 13.42], [0.08, 4.51, 13.63], [2.73, -0.14, 13.56], [2.8, 2.96, 13.55], [-2.74, 6.07, 15.51], [0.04, 1.41, 15.35], [0.05, 4.48, 15.5], [2.77, -0.11, 15.44], [2.76, 2.95, 15.42], [4.57, -0.14, 16.02], [-0.89, 2.93, 16.02], [-0.9, 6.04, 16.0], [1.83, 1.41, 16.02], [1.85, 4.49, 16.04], [-0.9, -0.14, 17.91], [-0.9, 2.91, 17.9], [-0.89, 6.02, 17.89], [1.82, 1.39, 17.91], [1.85, 4.47, 17.92], [-2.7, 6.02, 18.49], [0.03, 1.38, 18.52], [0.02, 4.46, 18.47], [2.76, -0.16, 18.49], [2.75, 2.92, 18.5], [-0.83, 5.34, 10.03]]}, "run_times": ["search for forms and paths on the learned potential PET-MAD, 20 runs (128 to 153 atoms): 2 to 1,934 s each on 8 vCPUs (AMD EPYC, Intel Xeon).", "search for forms and paths on the learned potential PET-MAD (153 atoms): 4,032 s on 16 vCPUs (Intel Xeon).", "force constants on the learned potential PET-MAD, from which DFT's optimiser starts, 14 runs (152 to 153 atoms): 43 to 267 s each on 8 vCPUs (AMD EPYC, Intel Xeon).", "r²SCAN relaxations of forms, paths and saddles in the DFT code, 20 runs (152 to 153 atoms): 11 to 227 s each on one H100.", "r²SCAN single point, with a search for lower electronic states, in the DFT code, 23 runs (128 to 153 atoms): 34 to 53 s each on one H100.", "PBEsol stresses of the perfect crystal, for its lattice, in the DFT code (1 atoms): 5 s on 16 vCPUs (AMD EPYC).", "PBEsol single point, with a search for lower electronic states, in the DFT code, 10 runs (128 to 153 atoms): 22 to 34 s each on one H100.", "RPBE stresses of the perfect crystal, for its lattice, in the DFT code (1 atoms): 4 s on 16 vCPUs (AMD EPYC).", "RPBE single point, with a search for lower electronic states, in the DFT code, 10 runs (128 to 153 atoms): 18 to 42 s each on one H100.", "r²SCAN single point, with a search for lower electronic states, in the DFT code (152 atoms): 37 s on one H200.", "PBEsol single point, with a search for lower electronic states, in the DFT code (152 atoms): 24 s on one H200.", "RPBE single point, with a search for lower electronic states, in the DFT code (152 atoms): 29 s on one H200.", "r²SCAN relaxations of forms, paths and saddles in the DFT code, 3 runs (128 to 129 atoms): 815 to 1,169 s each on 8 vCPUs (Intel Xeon).", "r²SCAN single point, with a search for lower electronic states, in the DFT code (128 atoms): 387 s on 16 vCPUs (AMD EPYC).", "PBEsol single point, with a search for lower electronic states, in the DFT code (128 atoms): 217 s on 16 vCPUs (AMD EPYC).", "RPBE single point, with a search for lower electronic states, in the DFT code (128 atoms): 160 s on 16 vCPUs (AMD EPYC)."]}